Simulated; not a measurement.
{"formula": "BaLa2In2Se7", "space_group": "Pbam", "property": "an insulator's quasiparticle gap, with spin–orbit coupling", "method": {"name": "G₀W₀ with spin–orbit coupling, starting from the crystal as relaxed in r²SCAN+rVV10", "program": "dft", "run_in": "G₀W₀ with spin–orbit coupling", "as_run": ["G₀W₀ from r²SCAN, by the DFT code, on the structure that r²SCAN+rVV10 relaxed in the DFT code, with the screening's full dependence on frequency and without phonons. Each band edge is then moved as spin–orbit coupling moves it in r²SCAN."], "by_quantity": ["band gap, least direct gap: G₀W₀ from r²SCAN, plus r²SCAN's shift by spin–orbit coupling"], "in_general": "One step of many-body perturbation theory corrects the band edges, usually r²SCAN's. With elements beyond Ni, each then moves as spin–orbit coupling moves it in r²SCAN. Excitons and phonons are left out. On 23 heavy-atom crystals it missed measured gaps by 0.2 eV on average and 0.9 at worst, mostly too wide. Beyond those, CsF's was 0.8 too narrow. Copper's filled d levels make gaps about 1 eV too narrow, probably partly because our basis is incomplete. The DFT code calculates the quasiparticle levels, and r²SCAN's with and without the coupling. Our own scripts extrapolate the first in plane waves and k-points, interpolate them onto the crystal's denser bands, and add the coupling's effect.", "caveats": ["No parameter was fitted to measurement, but r²SCAN is G₀W₀'s usual start here because it came nearest to measured gaps in tests, which may have included this crystal."]}, "notes": ["G₀W₀ from r²SCAN, by the DFT code, on the structure that r²SCAN+rVV10 relaxed in the DFT code, with the screening's full dependence on frequency and without phonons. Each band edge is then moved as spin–orbit coupling moves it in r²SCAN."], "structure": {"cell": {"a": 12.138, "b": 12.955, "c": 4.207}, "sites": [["Ba", "2a", 0, 0, 0], ["La", "4g", 0.1184, 0.3566, 0], ["In", "4h", 0.2132, 0.6207, 0.5], ["Se", "2d", 0, 0.5, 0.5], ["Se", "4g", 0.1409, 0.717, 0], ["Se", "4h", 0.08, 0.1939, 0.5], ["Se", "4h", 0.2109, 0.9344, 0.5]], "relaxed_in": "r²SCAN+rVV10", "starting_structure": "a calculated one from the Open Quantum Materials Database"}, "values": {"band_gap_by_G₀W₀_plus_r²SCAN's_shift_by_spin–orbit_coupling_in_eV": 1.82, "least_direct_gap_by_G₀W₀_plus_r²SCAN's_shift_by_spin–orbit_coupling_in_eV": 1.82, "excess_of_the_least_direct_gap_over_the_band_gap_by_G₀W₀_plus_r²SCAN's_shift_by_spin–orbit_coupling_in_eV": 0}, "notes_on_the_results": {"notes": ["Band gap in G₀W₀, with spin–orbit coupling: 1.82 eV, direct, at Γ. Without the coupling the band gap is 1.88 eV. The steps and the error that follow are of that gap.", "In r²SCAN without rVV10, G₀W₀'s two edge states lie 1.19 eV apart. With bare exact exchange in place of r²SCAN's exchange and correlation they would lie 6.7 eV apart, so screening takes back 4.8 eV. The quasiparticles' weights Z are 0.77 at the top and 0.79 at the bottom.", "Convergence: 10 k-points, with the screening and the empty bands cut off at 100 eV, give an unconverged 1.72 eV. Extrapolating the mesh, from 4 and 10 points, changes that by +0.04 eV. Extrapolating the basis, by runs with harder PAW files and cutoffs of up to 260 eV on a coarser mesh, and by a remainder that is fitted to higher cutoffs in small cells, changes it by +0.12 eV. The numerical error is about ±0.07 eV, mostly from the basis."], "on_the_method": {"caveats": ["The numerical error is about ±0.07 eV, mostly from the basis."], "uncertainty_of_the_calculation": {"band gap": "0.07 eV"}}}, "run_times": {"this_calculation": ["G₀W₀@r²SCAN quasiparticle energies with their ground state, 4 runs (24 atoms): from 41 s (2 k-points, 1,802 bands, 105 eV screening cutoff) to 2.5 min (2 k-points, 3,370 bands, 165 eV screening cutoff) on 16 vCPUs (AMD EPYC), summing to 6.2 min.", "G₀W₀@r²SCAN quasiparticle energies with their ground state (24 atoms, 2 k-points, 1,672 bands, 100 eV screening cutoff): 2.3 min on 4 vCPUs (Intel Xeon).", "G₀W₀@r²SCAN quasiparticle energies with their ground state (24 atoms, 2 k-points, 6,483 bands, 260 eV screening cutoff): 3.6 min on 60 vCPUs (AMD EPYC).", "r²SCAN+rVV10 single point with band energies (24 atoms, 20 k-points, bands at 3 k-points): 42 s on 4 vCPUs (Intel Xeon).", "r²SCAN single point (24 atoms, 20 k-points): 43 s on 4 vCPUs (Intel Xeon).", "r²SCAN single point (24 atoms, 81 k-points): 14 s on 16 vCPUs (AMD EPYC).", "r²SCAN single point with band energies (24 atoms, 20 k-points, bands at 54 k-points): 23 s on 16 vCPUs (AMD EPYC).", "r²SCAN single point with band energies (24 atoms, 20 k-points, bands at 4 k-points): 41 s on 4 vCPUs (Intel Xeon).", "r²SCAN+SOC single point with band energies (24 atoms, 20 k-points, with a search for the band edges over many further k-points): 85 s on 16 vCPUs (AMD EPYC).", "Together these used 6.1 vCPU-hours."]}}